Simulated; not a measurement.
{"title": "On amorphous HfO₂ with 6.7 F per nm², one Hf atom takes 3 acac in exchange for the surface's halide", "sort": "ligand exchange", "process": "A model of a step in thermal atomic layer etching. Materials and reagents are varied systematically, so this pair needn't be a known or workable etch.", "surface": "amorphous HfO₂ with 6.7 F per nm². The reacting atom is one of the top Hf atoms, chosen for its bonds to F. As prepared it has 5 F and 1 O as neighbours, of which 1 F is terminal. But the starting surface here is a rebuilt form that a search found, 0.21 eV below the prepared one in r²SCAN+rVV10, in which the Hf atom has 5 F and 1 O as neighbours. An O and an F beside that atom have traded sites.", "notation": "Each energy is that of its equation's right side less the left, so it's negative where energy is released. What isn't in square brackets is a gas. acac is acetylacetonate.", "series": [{"series": "On fluorides and fluorinated surfaces, a metal atom takes 3 acac in exchange for the surface's halide", "what_changes": "the surface", "here": "amorphous HfO₂ with 6.7 F per nm²"}, {"series": "On surfaces of HfO₂ that end in a halide, a metal atom takes 3 acac in exchange for the surface's halide", "what_changes": "the face or the site", "here": "amorphous HfO₂ with 6.7 F per nm²"}, {"series": "On amorphous HfO₂ with 6.7 F per nm², one Hf atom takes 3 of an anionic ligand in exchange for the surface's halide", "what_changes": "the ligand", "here": "acac"}, {"series": "On amorphous HfO₂ with 6.7 F per nm², one Hf atom takes one acac after another", "what_changes": "their number", "here": 3}], "method": {"slab": "The slab was cut from a glass that the learned potential PET-MAD-S 1.6 quenched from the melt, and that r²SCAN+rVV10 relaxed to zero stress. Its lower part is held, and carries three split water molecules. That potential placed the water, and annealed the slab, and r²SCAN+rVV10 then chose among several forms. The top's F atoms took the places of the hydroxyls from four split water molecules. For this record DFT relaxed all but the 49 held atoms of the slab's 97 (Hf₂₈H₆O₅₅F₈), in a periodic cell of 11.05 by 10.82 Å at 92° (1.19 nm²) that is 32.5 Å high.", "dft": "Plane-wave PAW DFT in our DFT code, with a cutoff of 570 eV (around which the plane waves fade out), the Γ point alone, Gaussian smearing of 0.02 eV and a dipole correction. Each gas is one molecule in a box, at the same cutoff. Structures were converged on r²SCAN+rVV10's own forces, to 0.03 eV/Å unless a doubt says otherwise, by our optimiser, in which a learned potential only chooses the next point. Each energy is then a single point with a search for lower electronic states, magnetic ones included. The values in HSE06-D3(BJ), rev-vdW-DF2, RPBE and ωB97M-V are such single points on r²SCAN+rVV10's structures, and not those methods' own minima or saddles. RPBE has no dispersion term, so can put a state that dispersion binds, as it does a large adsorbed molecule, far too high.", "search": "Each changed surface was searched with the potential PET-MAD-S 1.6, learned from r²SCAN without spin, with D3(BJ) added, in 432 to 528 relaxations from random starts, short hot dynamics, ligands placed anew and hops of anions. Only forms in which every ligand is whole and bonded to the reacting atom, and no other metal atom has moved by over 1.6 Å, were counted. Those counts include a deeper search, from new starts and with more moves of anions, for the surface with 2 acac on its Hf atom and 2 F fewer, the surface with 3 acac on its Hf atom and 3 F fewer and the surface without its Hf atom and 4 F. The vacancy was also searched without the limit on moves, which gained 0.1 eV at most. More starts were then made from these states' forms and their relatives' (with other ligands, or more or fewer, on this slab or a like one), and most were first relaxed and ranked with a second learned potential. Such a start led DFT to the given form of [the starting surface], [the surface with 2 acac on its Hf atom and 2 F fewer] and [the surface with 3 acac on its Hf atom and 3 F fewer]. This record's counts and times leave out that ranking, and the starts that weren't kept. Molecules' shapes and spins were searched with the learned potential OrbMol-v2. DFT relaxed the lowest one or few of each, and its own lowest is given. A lower form may exist."}, "known_errors": ["This sort missed our check against the temperatures at which chlorosilanes and TiCl₄ begin to etch fluoride powders, which tests only an order. Over 17 cases, the energy of an atom's whole removal from one flat face in r²SCAN+rVV10 put 28 of 38 like pairs (74%) in the measured order, where the mark was 75% and chance gives 50%. Those cases rest on seven slabs, and no other ligand or sort of surface was tested.", "A search with twice the effort and another seed led DFT to a form of one of the changed surfaces over 0.1 eV lower in 11 of 46 repeated cases (by up to 1.33 eV). Those repeats were made without any deeper search. On halides, slabs with 1.5 to 2.1 times the atoms changed 12 cases' energies by 0.076 eV on average (2.1% of their mean size), and by at most 0.22. VASP, on the same structures and where it found the same total moments, changed 26 cases' energies by 0.035 eV on average (1.3% of their mean size), and by at most 0.18. A finer k-mesh changed 24 cases' energies by 0.007 eV on average (0.2% of their mean size), and by at most 0.08.", "With two or more ligands on the atom, one search alone can miss a far lower form. ", "Molecules and crystals passed our check of the changes between like cases, against measured or tabulated enthalpies, which include the vibrations that these energies lack. r²SCAN+rVV10's mean errors, with their shares of the enthalpies' mean size, were 0.17 eV (5%) for 19 sublimations of halides, 0.10 eV (9%) for 13 gaseous dimers and adducts, 0.31 eV (33%) for 9 gas reactions that each exchange two to four F for Cl (half of it from InF₃ alone) and 0.33 eV (35%) for 4 reactions that form gaseous acetylacetonates. In the first two groups its values mostly lie above the enthalpies. On r²SCAN+rVV10's structures the four shares were 4, 8, 50 and 52% in HSE06-D3(BJ); 11, 10, 39 and 46% in rev-vdW-DF2; 43, 42, 41 and 53% in RPBE; 4, 5, 35 and 24% in ωB97M-V.", "Energies are electronic ones, extrapolated to no smearing, with no zero-point, thermal or entropy terms and no spin–orbit coupling. They hold for this slab and coverage, and the slab's size wasn't varied for this case.", "These are differences between minima. No barrier was calculated, nor any decomposition of the ligands, and each gas is the one written molecule, though some would condense or form larger ones."], "doubts": ["This is one patch of 1.2 nm² of one glass, whose sites differ from each other and from other patches'.", "Some of these results are doubtful; see the notes after them."], "values": [{"quantity": "energy to take up the last ligand from its acid", "definition": "[the surface with 2 acac on its Hf atom and 2 F fewer] + Hacac → [the surface with 3 acac on its Hf atom and 3 F fewer] + HF", "eV": {"r²SCAN+rVV10": -0.26, "HSE06-D3(BJ)": -0.41, "rev-vdW-DF2": -0.17, "RPBE": 0.83, "ωB97M-V": -0.41}, "agreement": "The 4 methods with dispersion agree on the sign, and span 0.24 eV, or 92% of r²SCAN+rVV10's value. RPBE, without dispersion, has the opposite sign to r²SCAN+rVV10."}, {"quantity": "energy for the atom to leave with its ligands", "definition": "[the surface with 3 acac on its Hf atom and 3 F fewer] → [the surface without its Hf atom and 4 F] + HfF(acac)₃", "eV": {"r²SCAN+rVV10": 5.12, "HSE06-D3(BJ)": 5.22, "rev-vdW-DF2": 4.17, "RPBE": 0.57, "ωB97M-V": 5.49}, "agreement": "The 4 methods with dispersion agree on the sign, and span 1.32 eV, or 26% of r²SCAN+rVV10's value. RPBE, without dispersion, has the same sign as r²SCAN+rVV10."}, {"quantity": "energy for the atom to leave as its plain halide", "definition": "[the starting surface] → [the surface without its Hf atom and 4 F] + HfF₄", "eV": {"r²SCAN+rVV10": 4.53, "HSE06-D3(BJ)": 4.27, "rev-vdW-DF2": 3.63, "RPBE": 1.97, "ωB97M-V": 4.66}, "agreement": "The 4 methods with dispersion agree on the sign, and span 1.03 eV, or 23% of r²SCAN+rVV10's value. RPBE, without dispersion, has the same sign as r²SCAN+rVV10."}, {"quantity": "energy of the whole removal from this site", "definition": "[the starting surface] + 3 Hacac → [the surface without its Hf atom and 4 F] + HfF(acac)₃ + 3 HF", "eV": {"r²SCAN+rVV10": 4.21, "HSE06-D3(BJ)": 4.03, "rev-vdW-DF2": 3.64, "RPBE": 2.95, "ωB97M-V": 4.1}, "agreement": "The 4 methods with dispersion agree on the sign, and span 0.57 eV, or 14% of r²SCAN+rVV10's value. RPBE, without dispersion, has the same sign as r²SCAN+rVV10."}, {"quantity": "energy to take up the last ligand from another reagent", "definition": "[the surface with 2 acac on its Hf atom and 2 F fewer] + Sn(acac)₂ → [the surface with 3 acac on its Hf atom and 3 F fewer] + SnF(acac)", "eV": {"r²SCAN+rVV10": -0.48, "HSE06-D3(BJ)": -0.64, "rev-vdW-DF2": -0.44, "RPBE": 0.26, "ωB97M-V": -0.56}, "agreement": "The 4 methods with dispersion agree on the sign, and span 0.20 eV, or 42% of r²SCAN+rVV10's value. RPBE, without dispersion, has the opposite sign to r²SCAN+rVV10."}, {"quantity": "energy of the whole removal from this site by that reagent", "definition": "[the starting surface] + 3 Sn(acac)₂ → [the surface without its Hf atom and 4 F] + HfF(acac)₃ + 3 SnF(acac)", "eV": {"r²SCAN+rVV10": 3.53, "HSE06-D3(BJ)": 3.34, "rev-vdW-DF2": 2.86, "RPBE": 1.25, "ωB97M-V": 3.66}, "agreement": "The 4 methods with dispersion agree on the sign, and span 0.80 eV, or 23% of r²SCAN+rVV10's value. RPBE, without dispersion, has the same sign as r²SCAN+rVV10."}], "notes": ["In the search for the surface with 2 acac on its Hf atom and 2 F fewer, the learned potential met a form 0.16 eV below the given one, in which a ligand was no longer bonded to the reacting atom, and which DFT didn't calculate. That form was passed over, so the state may be metastable.", "With 3 acac, 1 of the surface's own O has changed site. That state's energy includes this, on which the methods can differ much.", "Around the vacancy, 1 of the surface's own O has changed site. That state's energy includes this, on which the methods can differ much."], "states": {"about": "All of these are r²SCAN+rVV10's, unless a key names another method. An atom's number is its place in the cell, and a bonded neighbour is any atom within about 1.3 times the sum of the covalent radii. A slab's gap and edges are those of the whole thin slab at its k-points, surface states and underside included, so they aren't the material's own. Where a molecule has no bound empty level, its LUMO is a state of its box. The dipole is the whole cell's, and is positive where its positive end is on top. Numbers differ from state to state. Positions are those of the reacting atom, its ligands and their bonded neighbours, or of the atoms around a vacancy, with the vacuum along +z.", "each": [{"state": "the starting surface", "formula": "Hf₂₈H₆O₅₅F₈", "other_starts_relaxed_by_dft_lie_higher_by_eV": [0.21], "bonded_neighbours_Å": {"Hf55": "F97 1.88, F72 2.07, F94 2.12, F96 2.16, F95 2.20, O81 1.94"}, "bonds_that_tie_it_to_the_surface_Å": {"Hf55": [1.94, 2.07, 2.12, 2.16, 2.2]}, "bader_charges_e": {"Hf55": 2.83}, "gap_eV": {"r²SCAN+rVV10": 4.42, "HSE06-D3(BJ)": 5.53}, "band_edges_from_the_vacuum_eV": {"r²SCAN+rVV10": {"highest_filled": -7.47, "lowest_empty": -3.05}, "HSE06-D3(BJ)": {"highest_filled": -8.19, "lowest_empty": -2.66}}, "dipole_e_Å": -0.63, "positions_Å": "Hf55 4.42 5.08 17.03; F72 5.22 3.18 17.17; O81 6.02 6.02 16.47; F94 3.00 6.65 17.15; F95 2.74 3.65 16.98; F96 3.51 5.46 15.11; F97 4.49 5.29 18.90"}, {"state": "the surface with 2 acac on its Hf atom and 2 F fewer", "formula": "Hf₂₈C₁₀H₂₀O₅₉F₆", "other_starts_relaxed_by_dft_lie_higher_by_eV": [0.3, 0.3, 0.41, 0.57], "bonded_neighbours_Å": {"Hf55": "F95 1.93, F94 2.15, F93 2.22, O80 1.96, O102 2.18, O51 2.26, O116 2.28"}, "bonds_that_tie_it_to_the_surface_Å": {"Hf55": [1.96, 2.15, 2.22, 2.26]}, "ligands'_bonds_to_metal_atoms_Å": ["acac: O96–Hf73 2.15, O102–Hf55 2.18, O102–Hf73 2.33", "acac: O110–Hf78 2.15, O116–Hf55 2.28, O116–Hf78 2.41"], "rise_from_its_starting_place_Å": -0.31, "bader_charges_e": {"Hf55": 2.8, "O96": -1.25, "O102": -1.29, "O110": -1.27, "O116": -1.28, "sum over the ligands": -1.35}, "gap_eV": {"r²SCAN+rVV10": 3.05, "HSE06-D3(BJ)": 4.1}, "dipole_e_Å": 0.57}, {"state": "the surface with 3 acac on its Hf atom and 3 F fewer", "formula": "Hf₂₈C₁₅H₂₇O₆₁F₅", "other_starts_relaxed_by_dft_lie_higher_by_eV": [0.49, 0.58, 0.98], "bonded_neighbours_Å": {"Hf55": "O81 1.98, O115 2.06, O51 2.13, O95 2.15, O129 2.20, O101 2.40, F94 2.04"}, "bonds_that_tie_it_to_the_surface_Å": {"Hf55": [1.98, 2.04, 2.13]}, "ligands'_bonds_to_metal_atoms_Å": ["acac: O95–Hf55 2.15, O101–Hf55 2.40, O101–Hf84 2.26", "acac: O109–Hf79 2.12, O115–Hf55 2.06", "acac: O123–Hf74 2.16, O129–Hf55 2.20, O129–Hf74 2.40"], "rise_from_its_starting_place_Å": -0.19, "bader_charges_e": {"Hf55": 2.78, "O95": -1.26, "O101": -1.29, "O109": -1.27, "O115": -1.27, "O123": -1.25, "O129": -1.29, "sum over the ligands": -2.07}, "gap_eV": {"r²SCAN+rVV10": 2.77, "HSE06-D3(BJ)": 3.82}, "band_edges_from_the_vacuum_eV": {"r²SCAN+rVV10": {"highest_filled": -4.88, "lowest_empty": -2.11}, "HSE06-D3(BJ)": {"highest_filled": -5.56, "lowest_empty": -1.74}}, "dipole_e_Å": 0.98, "positions_Å": "O51 3.65 2.79 16.05; Hf55 4.27 4.67 16.84; Hf74 4.92 1.22 16.25; Hf79 1.76 3.28 15.28; O81 3.18 5.13 15.26; Hf84 1.89 6.82 15.35; F94 5.78 5.66 15.90; O95 5.31 5.57 18.49; C96 5.17 6.53 19.29; C97 6.31 6.78 20.23; C98 4.02 7.34 19.34; C99 3.00 7.36 18.40; C100 1.82 8.22 18.65; O101 3.05 6.68 17.29; H102 6.66 5.83 20.64; H103 6.05 7.47 21.03; H104 7.12 7.20 19.63; H105 3.93 8.03 20.17; H106 1.86 9.10 18.01; H107 1.79 8.54 19.69; H108 0.90 7.69 18.40; O109 0.90 2.71 17.13; C110 1.00 1.96 18.14; C111 0.16 0.74 18.18; C112 1.86 2.26 19.22; C113 2.75 3.31 19.29; C114 3.56 3.55 20.53; O115 2.93 4.15 18.33; H116 0.49 0.07 17.38; H117 0.22 0.21 19.13; H118 -0.88 0.97 17.94; H119 1.82 1.59 20.08; H120 4.62 3.49 20.28; H121 3.37 4.56 20.89; H122 3.33 2.83 21.31; O123 4.94 0.82 18.38; C124 5.80 1.05 19.29; C125 5.83 0.07 20.42; C126 6.72 2.11 19.25; C127 6.74 3.07 18.26; C128 7.90 3.99 18.10; O129 5.78 3.15 17.38; H130 6.47 0.39 21.24; H131 4.81 -0.09 20.77; H132 6.19 -0.88 20.02; H133 7.52 2.12 19.98; H134 7.57 5.02 17.98; H135 8.59 3.91 18.93; H136 8.41 3.68 17.18"}, {"state": "Hacac", "formula": "C₅H₈O₂", "bonded_neighbours_Å": {"H1": "O8 1.03"}, "bader_charges_e": {"H1": 0.65, "O8": -1.2}}, {"state": "HF", "formula": "HF", "bonded_neighbours_Å": {"H1": "F2 0.92"}, "bader_charges_e": {"H1": 0.72, "F2": -0.72}}, {"state": "the surface without its Hf atom and 4 F", "formula": "Hf₂₇H₆O₅₅F₄", "other_starts_relaxed_by_dft_lie_higher_by_eV": [0.21, 0.35, 0.42], "bonded_neighbours_Å": {"F92": "Hf82 1.91", "Hf82": "F92 1.91, O81 1.96, O67 1.99, O76 2.11, O54 2.18", "Hf77": "O23 2.00, O51 2.01, O73 2.07, O76 2.15, O53 2.24, O64 2.26", "Hf72": "O23 1.98, O57 1.99, O51 2.07, O65 2.08, F80 2.23, F75 2.34", "Hf70": "F69 1.89, O55 2.01, O78 2.05, O60 2.07, O66 2.11", "Hf24": "O44 2.00, O64 2.01, O25 2.02, O51 2.08, O10 2.11, O79 2.23", "O79": "Hf48 1.99, Hf38 2.20, Hf24 2.23", "Hf38": "O34 1.99, O29 2.05, O10 2.09, O55 2.13, O79 2.20, O83 2.29, O44 2.34"}, "gap_eV": {"r²SCAN+rVV10": 4.35, "HSE06-D3(BJ)": 5.45}, "dipole_e_Å": -0.44, "positions_Å": "Hf24 4.00 3.95 12.77; Hf38 6.21 5.76 11.69; Hf70 7.59 6.55 15.21; Hf72 4.60 1.57 15.97; Hf77 2.01 3.12 15.26; O79 4.14 6.14 12.36; Hf82 1.89 7.03 15.51; F92 3.17 6.84 16.91"}, {"state": "HfF(acac)₃", "formula": "HfC₁₅H₂₁O₆F", "bonded_neighbours_Å": {"Hf1": "F2 1.92, O37 2.12, O23 2.13, O9 2.13, O3 2.17, O31 2.17, O17 2.17"}, "bader_charges_e": {"Hf1": 2.8, "F2": -0.72, "O3": -1.25, "O9": -1.24, "O17": -1.25, "O23": -1.24, "O31": -1.25, "O37": -1.24}, "homo_lumo_gap_eV": {"r²SCAN+rVV10": 3.6, "HSE06-D3(BJ)": 4.42}, "positions_Å": "Hf1 10.85 9.88 10.93; F2 11.83 8.26 10.60; O3 9.52 10.48 12.54; C4 8.29 10.26 12.78; C5 7.68 11.11 13.86; C6 7.52 9.30 12.13; C7 8.06 8.43 11.17; C8 7.21 7.37 10.55; O9 9.27 8.47 10.79; H10 8.25 10.99 14.78; H11 6.63 10.87 14.04; H12 7.76 12.16 13.56; H13 6.48 9.18 12.41; H14 7.17 7.54 9.47; H15 6.20 7.35 10.95; H16 7.68 6.40 10.70; O17 11.45 11.95 11.21; C18 11.90 12.60 12.21; C19 11.91 14.09 12.06; C20 12.37 12.01 13.38; C21 12.45 10.63 13.55; C22 13.02 10.04 14.80; O23 12.06 9.78 12.67; H24 12.35 14.60 12.91; H25 10.88 14.44 11.93; H26 12.45 14.36 11.15; H27 12.74 12.65 14.17; H28 13.38 10.80 15.49; H29 13.83 9.36 14.54; H30 12.25 9.44 15.29; O31 9.31 10.92 9.80; C32 9.34 11.73 8.82; C33 8.06 12.45 8.54; C34 10.47 11.94 8.03; C35 11.66 11.24 8.21; C36 12.82 11.47 7.29; O37 11.84 10.38 9.12; H38 7.26 11.72 8.38; H39 8.13 13.10 7.67; H40 7.78 13.04 9.41; H41 10.39 12.64 7.21; H42 13.11 10.51 6.84; H43 13.67 11.81 7.87; H44 12.60 12.19 6.50"}, {"state": "HfF₄", "formula": "HfF₄", "bonded_neighbours_Å": {"Hf1": "F5 1.89, F2 1.89, F4 1.89, F3 1.89"}, "bader_charges_e": {"Hf1": 2.78, "F5": -0.69}}, {"state": "Sn(acac)₂", "formula": "SnC₁₀H₁₄O₄", "bonded_neighbours_Å": {"Sn1": "O8 2.15, O22 2.15, O2 2.26, O16 2.26"}, "bader_charges_e": {"Sn1": 1.45, "O22": -1.25}}, {"state": "SnF(acac)", "formula": "SnC₅H₇O₂F", "bonded_neighbours_Å": {"Sn1": "F2 1.96, O9 2.13, O3 2.13"}, "bader_charges_e": {"Sn1": 1.44, "F2": -0.76, "O9": -1.25}}]}, "notes_on_the_results": {"doubts": ["In the surface with 3 acac on its Hf atom and 3 F fewer the ligands come within 2.5 Å of their periodic images, so its energy is that of a crowded layer."]}, "run_times": ["r²SCAN+rVV10 relaxation in our DFT code, with the learned potential PET-MAD choosing the steps, 21 runs (92 to 136 atoms): 44 to 247 s each on 16 vCPUs (AMD EPYC, AMD EPYC 9755, Intel Xeon).", "r²SCAN+rVV10 single point in our DFT code, with a search for lower electronic states, 21 runs (92 to 136 atoms): 86 to 560 s each on 16 vCPUs (AMD EPYC, AMD EPYC 9755, Intel Xeon).", "search for low forms with the learned potential PET-MAD and D3(BJ), 8 runs (92 to 136 atoms): 970 to 5,522 s each on 16 vCPUs (AMD EPYC, Intel Xeon).", "search for low forms with the learned potential PET-MAD and D3(BJ), 2 runs (92 to 97 atoms): 1,340 to 1,864 s each on 32 vCPUs (AMD EPYC, Intel Xeon).", "rev-vdW-DF2 single point in our DFT code, with a search for lower electronic states, 5 runs (92 to 136 atoms): 72 to 160 s each on 16 vCPUs (AMD EPYC, AMD EPYC 9755, Intel Xeon 6975P-C).", "RPBE single point in our DFT code, with a search for lower electronic states, 5 runs (92 to 136 atoms): 41 to 131 s each on 16 vCPUs (AMD EPYC, AMD EPYC 9755, Intel Xeon 6975P-C).", "HSE06-D3(BJ) single point in our DFT code, with a search for lower electronic states, 3 runs (97 to 136 atoms): 20 to 33 s each on one H100.", "ωB97M-V single point in our DFT code, with a search for lower electronic states, 3 runs (97 to 136 atoms): 49 to 52 s each on one H100.", "search for a molecule's low forms with the learned potential OrbMol-v2, 6 runs (2 to 44 atoms): 16 to 932 s each on 8 vCPUs (AMD EPYC, Intel Xeon).", "r²SCAN+rVV10 relaxation of a molecule in our DFT code, with the learned potential OrbMol-v2 choosing the steps, 6 runs (2 to 44 atoms): 12 to 823 s each on 16 vCPUs (AMD EPYC).", "r²SCAN+rVV10 single point of a molecule in our DFT code, with a search for lower electronic states, 4 runs (2 to 16 atoms): 32 to 57 s each on 8 vCPUs (AMD EPYC).", "rev-vdW-DF2 single point of a molecule in our DFT code, with a search for lower electronic states, 4 runs (2 to 16 atoms): 18 to 34 s each on 8 vCPUs (AMD EPYC).", "RPBE single point of a molecule in our DFT code, with a search for lower electronic states, 4 runs (2 to 16 atoms): 9 to 20 s each on 8 vCPUs (AMD EPYC).", "HSE06-D3(BJ) single point of a molecule in our DFT code, with a search for lower electronic states, 4 runs (5 to 29 atoms): 11 to 19 s each on one H200.", "ωB97M-V single point of a molecule in our DFT code, with a search for lower electronic states, 4 runs (15 to 44 atoms): 21 to 35 s each on one H200.", "HSE06-D3(BJ) single point of a molecule in our DFT code, with a search for lower electronic states (2 atoms): 19 s on 8 vCPUs (AMD EPYC).", "ωB97M-V single point of a molecule in our DFT code, with a search for lower electronic states (2 atoms): 66 s on 8 vCPUs (AMD EPYC).", "HSE06-D3(BJ) single point in our DFT code, with a search for lower electronic states (92 atoms): 20 s on one H200.", "ωB97M-V single point in our DFT code, with a search for lower electronic states (92 atoms): 46 s on one H200.", "r²SCAN+rVV10 single point of a molecule in our DFT code, with a search for lower electronic states, 2 runs (29 to 44 atoms): 47 to 96 s each on 16 vCPUs (AMD EPYC).", "rev-vdW-DF2 single point of a molecule in our DFT code, with a search for lower electronic states, 2 runs (29 to 44 atoms): 32 to 54 s each on 16 vCPUs (AMD EPYC).", "RPBE single point of a molecule in our DFT code, with a search for lower electronic states, 2 runs (29 to 44 atoms): 17 to 41 s each on 16 vCPUs (AMD EPYC).", "HSE06-D3(BJ) single point of a molecule in our DFT code, with a search for lower electronic states (44 atoms): 18 s on one H100.", "ωB97M-V single point of a molecule in our DFT code, with a search for lower electronic states (5 atoms): 17 s on one H100.", "HSE06-D3(BJ) single point in our DFT code, with a search for lower electronic states (92 atoms): 822 s on 16 vCPUs (AMD EPYC 9755).", "ωB97M-V single point in our DFT code, with a search for lower electronic states (92 atoms): 2,588 s on 16 vCPUs (AMD EPYC)."]}